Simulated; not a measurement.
{"formula": "Ca8PdN4", "space_group": "F-43m", "property": "refractive index and optical absorption", "method": {"name": "r²SCAN by independent particles, moved to HSE06's gap, without excitons, local fields, phonons or spin–orbit coupling", "program": "dft", "known_error": "In our tests on 54 crystals with direct gaps over 1.2 eV, it missed the refractive index measured below the gap by 3% on average, while Abbe numbers were about a quarter too high, and absorption near the edge was often only half the measured."}, "notes": ["The onsets share the error of HSE06's gap. In our tests on nine compounds of Pd, Pt or Ir without moments, none an oxide, fluoride or chloride, HSE06 missed the measured gap by 0.3 eV on average, either way."], "caution": "Some of these results are doubtful; see the notes after them.", "structure": {"cell": {"a": 10.533}, "sites": [["Ca", "16e", 0.1453, 0.1453, 0.1453], ["Ca", "16e", 0.6082, 0.6082, 0.6082], ["Pd", "4a", 0, 0, 0], ["N", "16e", 0.3761, 0.3761, 0.3761]], "relaxed_in": "r²SCAN", "starting_structure": "a calculated one from the Alexandria database"}, "values": {"refractive_index_at_long_wavelengths": 3.84, "electronic_permittivity": 14.7, "refractive_index_at_589_nm": 3.61, "abbe_number": null, "onset_of_direct_absorption_at_1_per_μm_eV": 0.38, "onset_above_band_gap_eV": 0.13, "onset_of_direct_absorption_at_10_per_μm_eV": 0.92, "direct_absorption_at_589_nm_per_μm": 34, "efficiency_of_an_ideal_solar_cell_0.5_μm_thick_by_direct_absorption_percent": 2.7}, "ground_state": {"method": "r²SCAN", "program": "dft", "energy_above_hull_meV_per_atom": 82, "magnetic_order": "none"}, "notes_on_the_results": {"notes": ["Every transition is moved up by 0.13 eV, which makes the least direct gap 0.35 eV, as in HSE06. The band gap in HSE06 is 0.25 eV, and without phonons nothing is absorbed between the two.", "The transition across r²SCAN's least direct gap, at Γ, is allowed: its Kane energy 2|p|²/m is 2.10 eV, as a mean over polarisations. That is summed over the 3 transitions within about 0.03 eV of the lowest.", "Up to 7 eV, the mean ε₂, smoothed by 0.1 eV, has peaks of 29 at 1.1 eV, 8.2 at 2.1 eV, 5.3 at 3.2 eV and 6.6 at 3.8 eV.", "Light of 589 nm lies above the direct gap, so the index there is the real part of a complex one, which we haven't tested and which can change fast with the wavelength. The index doesn't rise from 656 nm to 486, where it is 3.12 and 2.25, so it has no Abbe number.", "Sunlight (AM1.5G) offers 69.0 mA/cm² above the band gap of 0.25 eV, of which a film 500 nm thick on a mirror, with no reflection at its front, absorbs 63.0 by direct transitions. With only the radiative loss of a perfect absorber with that gap, a film's efficiency would be 2.7%.", "The remaining notes are on the crystal's structure and ground state.", "In r²SCAN, a gap as narrow as this crystal's is often half the real one, or less."]}, "run_times": {"this_property": ["HSE06 single point with band energies, 2 runs (13 atoms, 4×4×4 k-mesh): 23 s (bands at 1 k-point) and 28 s (bands at 2 k-points) on 16 vCPUs (AMD EPYC).", "HSE06 single point (13 atoms, 4×4×4 k-mesh): 18 s on 16 vCPUs (AMD EPYC).", "r²SCAN single point with independent-particle optics (13 atoms, 5×5×5 k-mesh, 159 bands, k·p interpolation between the k-points): 62 s on 4 vCPUs (AMD EPYC).", "r²SCAN single point with independent-particle optics (13 atoms, 5×5×5 k-mesh, 1 k-point for the optics, 62 empty bands): 19 s on 4 vCPUs (AMD EPYC).", "Together these used 24 vCPU-minutes."]}}